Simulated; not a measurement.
{"formula": "LuRhGe", "space_group": "Pnma", "property": "plasma frequency and Fermi velocity", "method": {"name": "r²SCAN", "program": "The DFT code and BoltzTraP2 26.3.1", "known_error": "In our tests on 28 metals, its plasma frequencies missed the measured ones by 13% in the median and were mostly too high, most of all in the magnets Fe and FeSn, at 1.7 and 2.6 times the measured."}, "notes": ["BoltzTraP2 interpolated the bands from 168 irreducible k-points. The sums over the Fermi surface are at 300 K, without spin–orbit coupling. The plasma frequency is Drude's, unscreened. All electrons are taken to have one mean free path λ, which isn't calculated. Correlations that make electrons heavier are left out."], "structure": {"cell": {"a": 6.747, "b": 4.219, "c": 7.498}, "sites": [["Lu", "4c", 0.0071, 0.25, 0.1951], ["Rh", "4c", 0.1557, 0.25, 0.565], ["Ge", "4c", 0.2847, 0.25, 0.8911]], "relaxed_in": "r²SCAN", "starting_structure": "a measured one from the Crystallography Open Database"}, "values": {"plasma_frequency_eV": 3.01, "rms_fermi_velocity_1e5_m_per_s": 4.31, "resistivity_times_mean_free_path_1e-16_ohm_m2": 24.4, "lowest_plasma_frequency_eV": 2.49, "highest_plasma_frequency_eV": 3.47, "resistivity_times_mean_free_path_along_best_axis_1e-16_ohm_m2": 17.9, "resistivity_times_mean_free_path_along_worst_axis_1e-16_ohm_m2": 32.2}, "ground_state": {"method": "r²SCAN", "program": "dft", "energy_above_hull_meV_per_atom": 0, "magnetic_order": "none"}, "notes_on_the_results": {"notes": ["The plasma frequency is 3.47 eV along b, 2.99 along c and 2.49 along a, with a root mean square of 3.01. On their own k-mesh, these sums have 0.33 states per eV and atom at the Fermi level.", "The resistivity times λ is 17.9 × 10⁻¹⁶ Ω m² along b, 27.7 along c and 32.2 along a, with a harmonic mean of 24.4."]}, "run_times": {"this_property": ["r²SCAN single point with band energies, 3 runs (12 atoms, 224 k-points): from 13 s (bands at 69 k-points) to 25 s (bands at 320 k-points) on 16 vCPUs (AMD EPYC), summing to 54 s.", "BoltzTraP2, band interpolation and Boltzmann transport, 2 runs (12 atoms, 8 bands): 3 s (69 irreducible k-points) and 3 s (168 irreducible k-points) on 4 vCPUs (AMD EPYC).", "Together these used 15 vCPU-minutes."]}}